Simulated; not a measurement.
{"material": "monolayer PtS₂ on In(001)", "family": "contacts to monolayer semiconductors", "design": {"channel": "PtS2", "contact": "In", "face": "(001)"}, "system": "monolayer PtS₂ on In(001)", "channel": "PtS₂", "contact": "In", "contact_structure": "body-centred tetragonal", "contact_face": "(001)", "method": "One unstrained sheet on a slab of the contact, relaxed in r²SCAN+rVV10 by our DFT code, with 0.1 eV of Gaussian smearing, from a structure that the learned potential PET-MAD had chosen and relaxed. The Fermi level and the electrostatic potential are from r²SCAN+rVV10 single points in our DFT code. The work of separation is from r²SCAN+rVV10 single points on the whole and its two parts, in our DFT code. The free sheet's HSE06 band edges, from our DFT code, with corrections for spin–orbit coupling and the k-mesh from r²SCAN+rVV10 in VASP 6.6.1 (our patched build), are placed by the electrostatic potential at the sheet's innermost atoms. The values are the cells' weighted mean. The sheet can shift the work function even of this contact's underside, so that is taken from a single point on each bare slab, with the contact's atoms left in place, in r²SCAN+rVV10 in our DFT code. The change in the vacuum level is counted from that bare underside too, so it includes any change that the sheet makes by moving the contact's top atoms.", "check_against_measurements": {"summary": "Against published spectra of 18 monolayers on clean conductors (such as those of Bruix et al.), hole barriers were 0.20 eV off (root mean square, and 0.64 at worst), and the change from one channel to another 0.13 eV off, while three monolayer transistors' electron barriers (Xing et al. and Liu et al.) were 0.16 to 0.63 eV under the calculated ones. The change from one contact to another is much less sure: in those spectra it was 0.23 eV off, no better than predicting no change (0.20), and in devices, mostly of thicker flakes that were calculated as one sheet, it was 0.34 eV off against 0.42, a gain that rests on one laboratory's series, with only 5 of 14 large calculated changes measured at half their size or more. One more measured contact gave no result, as its relaxation didn't settle. A later comparison, with one spectrum each of MoSSe, WSSe, PtTe₂, phosphorene, arsenene and PbI₂ (such as that of Sakano et al.), was worse: their hole barriers were 0.38 eV off (0.73 for phosphorene), and a change of channel 0.41 eV, against 0.73 for predicting none. Beyond those, only the dichalcogenides of Mo and W, PtSe₂, InSe and GaSe were compared. The other properties, the metallic compounds and most of the other contacts weren't.", "properties": {"electron barrier": {"bar": "missed, with an error of 0.23 eV in a change of contact in spectra, against 0.20 for predicting no change, though it met the bar in devices and, over all the spectra, for a change of channel", "least_change_taken_as_resolved": "0.45 eV"}, "hole barrier": {"bar": "missed, with an error of 0.23 eV in a change of contact in spectra, against 0.20 for predicting no change, though it met the bar in devices and, over all the spectra, for a change of channel", "least_change_taken_as_resolved": "0.45 eV"}}, "failed": {"a barrier's change between two contacts, against spectra": "an error in a change of 0.23 eV, against a bar of 0.40 and 0.20 for predicting no change, though it beat that against devices"}}, "limits": "This is an ideal, clean and static contact to an undoped sheet, unlike a metal that is evaporated straight onto one. The free sheet's edges are moved rigidly, which leaves out the contact's screening of the gap and the mixing of their states. Barriers read from transistors can be far lower. Only pure Fe, Co and Ni have spin, and no charge density wave is looked for, though a contact's free top layer can relax into one. A thin slab's work function and the change in its vacuum level swing with its thickness, and the sheet can settle differently on each slab. Here the two slabs' changes are 0.01 eV apart (0.3% of the work function).", "definitions": "The electron barrier is the sheet's conduction edge less the Fermi level, and the hole barrier the Fermi level less its valence edge. The spacing is between the two facing planes of atoms. The work of separation parts the two without letting either relax.", "free_sheet": {"structure": "1T", "lattice_A": [3.523, 3.523], "ionisation_energy_eV": 6.964, "electron_affinity_eV": 4.313}, "values": {"electron_barrier_eV": null, "hole_barrier_eV": null, "work_function_of_slab_underside_eV": 3.905, "vacuum_level_change_on_adding_sheet_eV": 1.047, "rigid_work_of_separation_J_per_m2": 0.552, "spacing_between_outer_planes_A": 2.839}, "cells": [{"contact_thickness": "4 planes", "contact_strains": [0.0082, -0.0299], "area_A2": 161.26, "weight": 0.5, "values": {"electron_barrier_eV": null, "hole_barrier_eV": null, "work_function_of_slab_underside_eV": 3.878, "vacuum_level_change_on_adding_sheet_eV": 1.054, "rigid_work_of_separation_J_per_m2": 0.539, "spacing_between_outer_planes_A": 2.861}, "largest_force_eV_per_A": 0.031, "structure_from_learned_potential": {"cell_A": [[-3.523, 12.205, 0.0], [-12.331, -3.051, 0.0], [0.0, 0.0, 27.074]], "symbols": ["Pt", "S", "S", "Pt", "S", "S", "Pt", "S", "S", "Pt", "S", "S", "Pt", "S", "S", "Pt", "S", "S", "Pt", "S", "S", "Pt", "S", "S", "Pt", "S", "S", "Pt", "S", "S", "Pt", "S", "S", "Pt", "S", "S", "Pt", "S", "S", "Pt", "S", "S", "Pt", "S", "S", "In", "In", "In", "In", "In", "In", "In", "In", "In", "In", "In", "In", "In", "In", "In", "In", "In", "In", "In", "In", "In", "In", "In", "In", "In", "In", "In", "In", "In", "In", "In", "In", "In", "In", "In", "In", "In", "In", "In", "In", "In", "In", "In", "In", "In", "In", "In", "In", "In", "In", "In", "In", "In", "In", "In", "In", "In", "In", "In", "In", "In", "In", "In", "In"], "positions_A": [[-17.856, 6.043, 18.798], [-17.851, 8.086, 20.038], [-16.091, 7.044, 17.54], [-19.613, 9.096, 18.771], [-19.621, 11.124, 20.032], [-17.866, 10.124, 17.512], [-21.384, 12.144, 18.779], [-21.388, 14.173, 20.06], [-19.63, 13.179, 17.543], [-14.338, 6.042, 18.808], [-14.335, 8.087, 20.048], [-12.576, 7.052, 17.558], [-16.088, 9.094, 18.768], [-16.091, 11.12, 20.03], [-14.321, 10.114, 17.509], [-17.857, 12.141, 18.781], [-17.862, 14.171, 20.061], [-16.1, 13.166, 17.544], [-19.624, 15.192, 18.806], [-19.625, 17.233, 20.072], [-17.863, 16.211, 17.567], [-10.82, 6.043, 18.81], [-10.816, 8.086, 20.059], [-9.06, 7.057, 17.564], [-12.572, 9.097, 18.783], [-12.569, 11.13, 20.032], [-10.801, 10.11, 17.524], [-14.33, 12.14, 18.776], [-14.339, 14.17, 20.055], [-12.582, 13.174, 17.534], [-16.104, 15.193, 18.804], [-16.103, 17.23, 20.074], [-14.346, 16.218, 17.566], [-7.297, 6.044, 18.807], [-7.293, 8.086, 20.063], [-5.536, 7.063, 17.566], [-9.052, 9.097, 18.79], [-9.047, 11.135, 20.034], [-7.276, 10.108, 17.535], [-10.805, 12.146, 18.769], [-10.81, 14.173, 20.039], [-9.055, 13.173, 17.516], [-12.58, 15.196, 18.796], [-12.58, 17.229, 20.069], [-10.827, 16.224, 17.557], [-12.19, 6.921, 14.73], [-8.917, 7.342, 14.746], [-5.687, 7.576, 14.79], [-3.132, 9.475, 14.765], [-10.917, 3.952, 14.728], [-7.671, 4.352, 14.753], [-4.402, 4.627, 14.777], [-1.821, 6.576, 14.751], [-9.793, 0.966, 14.733], [-6.55, 1.351, 14.711], [-3.31, 1.629, 14.829], [-0.681, 3.563, 14.758], [-9.452, -2.168, 14.631], [-6.305, -1.803, 14.711], [-3.07, -1.54, 14.788], [-0.225, 0.324, 14.574], [-10.79, 8.772, 12.028], [-7.707, 9.535, 12.028], [-4.624, 10.298, 12.028], [-13.873, 8.009, 12.028], [-9.909, 5.721, 12.028], [-6.826, 6.484, 12.028], [-3.744, 7.247, 12.028], [-12.992, 4.958, 12.028], [-9.028, 2.67, 12.028], [-5.946, 3.433, 12.028], [-2.863, 4.196, 12.028], [-12.111, 1.907, 12.028], [-8.148, -0.381, 12.028], [-5.065, 0.381, 12.028], [-1.982, 1.144, 12.028], [-11.23, -1.144, 12.028], [-6.166, -1.526, 9.526], [-3.083, -0.763, 9.526], [0.0, 0.0, 9.526], [-9.249, -2.288, 9.526], [-8.808, 7.628, 9.526], [-5.725, 8.391, 9.526], [-2.642, 9.154, 9.526], [-11.891, 6.865, 9.526], [-7.927, 4.577, 9.526], [-4.844, 5.34, 9.526], [-1.762, 6.102, 9.526], [-11.01, 3.814, 9.526], [-7.047, 1.526, 9.526], [-3.964, 2.288, 9.526], [-0.881, 3.051, 9.526], [-10.129, 0.763, 9.526], [-5.065, 0.381, 7.0], [-1.982, 1.144, 7.0], [-11.23, -1.144, 7.0], [-8.148, -0.381, 7.0], [-7.707, 9.535, 7.0], [-4.624, 10.298, 7.0], [-13.873, 8.009, 7.0], [-10.79, 8.772, 7.0], [-6.826, 6.484, 7.0], [-3.744, 7.247, 7.0], [-12.992, 4.958, 7.0], [-9.909, 5.721, 7.0], [-5.946, 3.433, 7.0], [-2.863, 4.196, 7.0], [-12.111, 1.907, 7.0], [-9.028, 2.67, 7.0]]}, "structure_after_dft": {"cell_A": [[-3.523, 12.205, 0.0], [-12.331, -3.051, 0.0], [0.0, 0.0, 27.074]], "symbols": ["Pt", "S", "S", "Pt", "S", "S", "Pt", "S", "S", "Pt", "S", "S", "Pt", "S", "S", "Pt", "S", "S", "Pt", "S", "S", "Pt", "S", "S", "Pt", "S", "S", "Pt", "S", "S", "Pt", "S", "S", "Pt", "S", "S", "Pt", "S", "S", "Pt", "S", "S", "Pt", "S", "S", "In", "In", "In", "In", "In", "In", "In", "In", "In", "In", "In", "In", "In", "In", "In", "In", "In", "In", "In", "In", "In", "In", "In", "In", "In", "In", "In", "In", "In", "In", "In", "In", "In", "In", "In", "In", "In", "In", "In", "In", "In", "In", "In", "In", "In", "In", "In", "In", "In", "In", "In", "In", "In", "In", "In", "In", "In", "In", "In", "In", "In", "In", "In", "In"], "positions_A": [[-17.852, 6.039, 18.836], [-17.847, 8.081, 20.071], [-16.09, 7.042, 17.568], [-19.606, 9.089, 18.804], [-19.611, 11.118, 20.056], [-17.853, 10.115, 17.536], [-21.372, 12.138, 18.805], [-21.377, 14.164, 20.078], [-19.612, 13.169, 17.552], [-14.336, 6.041, 18.842], [-14.332, 8.083, 20.084], [-12.569, 7.052, 17.586], [-16.085, 9.092, 18.811], [-16.083, 11.119, 20.066], [-14.317, 10.112, 17.546], [-17.846, 12.139, 18.815], [-17.854, 14.164, 20.086], [-16.088, 13.163, 17.566], [-19.614, 15.188, 18.835], [-19.62, 17.224, 20.097], [-17.854, 16.209, 17.586], [-10.814, 6.042, 18.847], [-10.817, 8.084, 20.091], [-9.051, 7.051, 17.589], [-12.569, 9.094, 18.822], [-12.562, 11.129, 20.065], [-10.798, 10.102, 17.551], [-14.325, 12.14, 18.813], [-14.331, 14.17, 20.079], [-12.571, 13.165, 17.553], [-16.096, 15.193, 18.837], [-16.102, 17.23, 20.102], [-14.334, 16.218, 17.589], [-7.287, 6.038, 18.836], [-7.289, 8.078, 20.09], [-5.525, 7.06, 17.583], [-9.047, 9.093, 18.826], [-9.036, 11.132, 20.063], [-7.27, 10.101, 17.559], [-10.797, 12.14, 18.803], [-10.798, 14.169, 20.06], [-9.04, 13.16, 17.531], [-12.568, 15.193, 18.826], [-12.573, 17.225, 20.093], [-10.81, 16.216, 17.565], [-12.166, 7.006, 14.669], [-8.941, 7.327, 14.699], [-5.744, 7.71, 14.75], [-3.047, 9.428, 14.716], [-10.982, 4.017, 14.674], [-7.743, 4.336, 14.69], [-4.514, 4.744, 14.729], [-1.832, 6.501, 14.69], [-9.875, 1.023, 14.702], [-6.623, 1.331, 14.705], [-3.411, 1.741, 14.788], [-0.725, 3.514, 14.724], [-9.421, -2.098, 14.642], [-6.224, -1.801, 14.663], [-3.044, -1.412, 14.761], [-0.225, 0.31, 14.642], [-10.79, 8.772, 12.042], [-7.707, 9.535, 12.042], [-4.624, 10.298, 12.042], [-13.873, 8.009, 12.042], [-9.909, 5.721, 12.042], [-6.826, 6.484, 12.042], [-3.744, 7.247, 12.042], [-12.992, 4.958, 12.042], [-9.028, 2.67, 12.042], [-5.946, 3.433, 12.042], [-2.863, 4.196, 12.042], [-12.111, 1.907, 12.042], [-8.148, -0.381, 12.042], [-5.065, 0.381, 12.042], [-1.982, 1.144, 12.042], [-11.23, -1.144, 12.042], [-6.166, -1.526, 9.499], [-3.083, -0.763, 9.499], [0.0, 0.0, 9.499], [-9.249, -2.288, 9.499], [-8.808, 7.628, 9.499], [-5.725, 8.391, 9.499], [-2.642, 9.154, 9.499], [-11.891, 6.865, 9.499], [-7.927, 4.577, 9.499], [-4.844, 5.34, 9.499], [-1.762, 6.102, 9.499], [-11.01, 3.814, 9.499], [-7.047, 1.526, 9.499], [-3.964, 2.288, 9.499], [-0.881, 3.051, 9.499], [-10.129, 0.763, 9.499], [-5.065, 0.381, 6.982], [-1.982, 1.144, 6.982], [-11.23, -1.144, 6.982], [-8.148, -0.381, 6.982], [-7.707, 9.535, 6.982], [-4.624, 10.298, 6.982], [-13.873, 8.009, 6.982], [-10.79, 8.772, 6.982], [-6.826, 6.484, 6.982], [-3.744, 7.247, 6.982], [-12.992, 4.958, 6.982], [-9.909, 5.721, 6.982], [-5.946, 3.433, 6.982], [-2.863, 4.196, 6.982], [-12.111, 1.907, 6.982], [-9.028, 2.67, 6.982]]}}, {"contact_thickness": "5 planes", "contact_strains": [0.0082, -0.0299], "area_A2": 161.26, "weight": 0.5, "values": {"electron_barrier_eV": null, "hole_barrier_eV": null, "work_function_of_slab_underside_eV": 3.933, "vacuum_level_change_on_adding_sheet_eV": 1.041, "rigid_work_of_separation_J_per_m2": 0.565, "spacing_between_outer_planes_A": 2.817}, "largest_force_eV_per_A": 0.033, "structure_from_learned_potential": {"cell_A": [[-3.523, 12.205, 0.0], [-12.331, -3.051, 0.0], [0.0, 0.0, 29.58]], "symbols": ["Pt", "S", "S", "Pt", "S", "S", "Pt", "S", "S", "Pt", "S", "S", "Pt", "S", "S", "Pt", "S", "S", "Pt", "S", "S", "Pt", "S", "S", "Pt", "S", "S", "Pt", "S", "S", "Pt", "S", "S", "Pt", "S", "S", "Pt", "S", "S", "Pt", "S", "S", "Pt", "S", "S", "In", "In", "In", "In", "In", "In", "In", "In", "In", "In", "In", "In", "In", "In", "In", "In", "In", "In", "In", "In", "In", "In", "In", "In", "In", "In", "In", "In", "In", "In", "In", "In", "In", "In", "In", "In", "In", "In", "In", "In", "In", "In", "In", "In", "In", "In", "In", "In", "In", "In", "In", "In", "In", "In", "In", "In", "In", "In", "In", "In", "In", "In", "In", "In", "In", "In", "In", "In", "In", "In", "In", "In", "In", "In", "In", "In", "In", "In", "In", "In"], "positions_A": [[-17.537, 7.08, 21.311], [-17.533, 9.117, 22.572], [-15.778, 8.1, 20.063], [-19.295, 10.133, 21.31], [-19.291, 12.169, 22.559], [-17.522, 11.146, 20.053], [-21.051, 13.179, 21.299], [-21.054, 15.213, 22.56], [-19.301, 14.2, 20.042], [-14.008, 7.07, 21.299], [-14.009, 9.107, 22.566], [-12.246, 8.085, 20.053], [-15.765, 10.129, 21.308], [-15.765, 12.164, 22.559], [-14.003, 11.135, 20.044], [-17.524, 13.179, 21.295], [-17.533, 15.213, 22.549], [-15.772, 14.196, 20.037], [-19.294, 16.229, 21.292], [-19.294, 18.263, 22.559], [-17.54, 17.25, 20.041], [-10.492, 7.073, 21.313], [-10.492, 9.108, 22.58], [-8.733, 8.096, 20.079], [-12.248, 10.124, 21.312], [-12.246, 12.161, 22.569], [-10.484, 11.142, 20.071], [-14.001, 13.173, 21.3], [-14.009, 15.206, 22.559], [-12.238, 14.195, 20.044], [-15.768, 16.221, 21.296], [-15.776, 18.258, 22.56], [-14.006, 17.237, 20.055], [-6.969, 7.077, 21.312], [-6.965, 9.112, 22.578], [-5.216, 8.1, 20.067], [-8.731, 10.13, 21.324], [-8.725, 12.169, 22.579], [-6.971, 11.149, 20.077], [-10.484, 13.18, 21.31], [-10.482, 15.213, 22.565], [-8.717, 14.199, 20.051], [-12.248, 16.223, 21.309], [-12.253, 18.26, 22.574], [-10.496, 17.25, 20.064], [-11.891, 7.044, 17.229], [-8.797, 7.76, 17.253], [-5.633, 8.33, 17.248], [-2.454, 8.84, 17.24], [-10.732, 4.07, 17.28], [-7.641, 4.789, 17.275], [-4.48, 5.327, 17.241], [-1.303, 5.836, 17.273], [-10.311, 0.89, 17.168], [-7.218, 1.658, 17.132], [-4.086, 2.195, 17.219], [-0.932, 2.683, 17.28], [-9.473, -2.181, 17.142], [-6.378, -1.417, 17.257], [-3.203, -0.856, 17.252], [-0.05, -0.361, 17.275], [-10.79, 8.772, 14.6], [-7.707, 9.535, 14.6], [-4.624, 10.298, 14.6], [-13.873, 8.009, 14.6], [-9.909, 5.721, 14.6], [-6.826, 6.484, 14.6], [-3.744, 7.247, 14.6], [-12.992, 4.958, 14.6], [-9.028, 2.67, 14.6], [-5.946, 3.433, 14.6], [-2.863, 4.196, 14.6], [-12.111, 1.907, 14.6], [-8.148, -0.381, 14.6], [-5.065, 0.381, 14.6], [-1.982, 1.144, 14.6], [-11.23, -1.144, 14.6], [-6.166, -1.526, 12.056], [-3.083, -0.763, 12.056], [0.0, 0.0, 12.056], [-9.249, -2.288, 12.056], [-8.808, 7.628, 12.056], [-5.725, 8.391, 12.056], [-2.642, 9.154, 12.056], [-11.891, 6.865, 12.056], [-7.927, 4.577, 12.056], [-4.844, 5.34, 12.056], [-1.762, 6.102, 12.056], [-11.01, 3.814, 12.056], [-7.047, 1.526, 12.056], [-3.964, 2.288, 12.056], [-0.881, 3.051, 12.056], [-10.129, 0.763, 12.056], [-5.065, 0.381, 9.53], [-1.982, 1.144, 9.53], [-11.23, -1.144, 9.53], [-8.148, -0.381, 9.53], [-7.707, 9.535, 9.53], [-4.624, 10.298, 9.53], [-13.873, 8.009, 9.53], [-10.79, 8.772, 9.53], [-6.826, 6.484, 9.53], [-3.744, 7.247, 9.53], [-12.992, 4.958, 9.53], [-9.909, 5.721, 9.53], [-5.946, 3.433, 9.53], [-2.863, 4.196, 9.53], [-12.111, 1.907, 9.53], [-9.028, 2.67, 9.53], [-3.964, 2.288, 7.0], [-0.881, 3.051, 7.0], [-10.129, 0.763, 7.0], [-7.047, 1.526, 7.0], [-6.606, 11.442, 7.0], [-3.523, 12.205, 7.0], [-12.772, 9.917, 7.0], [-9.689, 10.679, 7.0], [-5.725, 8.391, 7.0], [-2.642, 9.154, 7.0], [-11.891, 6.865, 7.0], [-8.808, 7.628, 7.0], [-4.844, 5.34, 7.0], [-1.762, 6.102, 7.0], [-11.01, 3.814, 7.0], [-7.927, 4.577, 7.0]]}, "structure_after_dft": {"cell_A": [[-3.523, 12.205, 0.0], [-12.331, -3.051, 0.0], [0.0, 0.0, 29.58]], "symbols": ["Pt", "S", "S", "Pt", "S", "S", "Pt", "S", "S", "Pt", "S", "S", "Pt", "S", "S", "Pt", "S", "S", "Pt", "S", "S", "Pt", "S", "S", "Pt", "S", "S", "Pt", "S", "S", "Pt", "S", "S", "Pt", "S", "S", "Pt", "S", "S", "Pt", "S", "S", "Pt", "S", "S", "In", "In", "In", "In", "In", "In", "In", "In", "In", "In", "In", "In", "In", "In", "In", "In", "In", "In", "In", "In", "In", "In", "In", "In", "In", "In", "In", "In", "In", "In", "In", "In", "In", "In", "In", "In", "In", "In", "In", "In", "In", "In", "In", "In", "In", "In", "In", "In", "In", "In", "In", "In", "In", "In", "In", "In", "In", "In", "In", "In", "In", "In", "In", "In", "In", "In", "In", "In", "In", "In", "In", "In", "In", "In", "In", "In", "In", "In", "In", "In"], "positions_A": [[-17.534, 7.079, 21.303], [-17.528, 9.125, 22.548], [-15.776, 8.091, 20.035], [-19.291, 10.136, 21.291], [-19.278, 12.173, 22.528], [-17.517, 11.139, 20.014], [-21.042, 13.182, 21.276], [-21.044, 15.211, 22.536], [-19.291, 14.199, 20.002], [-14.002, 7.067, 21.276], [-14.007, 9.103, 22.537], [-12.24, 8.085, 20.02], [-15.762, 10.126, 21.279], [-15.754, 12.165, 22.517], [-13.998, 11.126, 20.006], [-17.516, 13.178, 21.26], [-17.52, 15.208, 22.51], [-15.762, 14.194, 19.985], [-19.286, 16.228, 21.27], [-19.285, 18.259, 22.536], [-17.53, 17.248, 20.002], [-10.489, 7.073, 21.29], [-10.501, 9.111, 22.558], [-8.722, 8.101, 20.06], [-12.248, 10.124, 21.289], [-12.25, 12.165, 22.537], [-10.479, 11.143, 20.045], [-13.995, 13.173, 21.259], [-14.002, 15.2, 22.517], [-12.224, 14.199, 20.005], [-15.759, 16.22, 21.26], [-15.77, 18.248, 22.528], [-13.994, 17.241, 20.014], [-6.964, 7.08, 21.303], [-6.969, 9.117, 22.565], [-5.207, 8.1, 20.044], [-8.732, 10.135, 21.314], [-8.73, 12.178, 22.558], [-6.966, 11.143, 20.061], [-10.481, 13.185, 21.288], [-10.477, 15.218, 22.536], [-8.711, 14.198, 20.019], [-12.239, 16.226, 21.279], [-12.255, 18.257, 22.547], [-10.483, 17.257, 20.034], [-11.888, 7.015, 17.165], [-8.796, 7.787, 17.212], [-5.635, 8.335, 17.208], [-2.472, 8.838, 17.214], [-10.712, 4.047, 17.248], [-7.639, 4.831, 17.237], [-4.486, 5.348, 17.214], [-1.313, 5.844, 17.252], [-10.335, 0.902, 17.117], [-7.256, 1.702, 17.19], [-4.066, 2.213, 17.16], [-0.908, 2.679, 17.248], [-9.523, -2.172, 17.199], [-6.392, -1.402, 17.189], [-3.219, -0.859, 17.212], [-0.083, -0.381, 17.237], [-10.79, 8.772, 14.594], [-7.707, 9.535, 14.594], [-4.624, 10.298, 14.594], [-13.873, 8.009, 14.594], [-9.909, 5.721, 14.594], [-6.826, 6.484, 14.594], [-3.744, 7.247, 14.594], [-12.992, 4.958, 14.594], [-9.028, 2.67, 14.594], [-5.946, 3.433, 14.594], [-2.863, 4.196, 14.594], [-12.111, 1.907, 14.594], [-8.148, -0.381, 14.594], [-5.065, 0.381, 14.594], [-1.982, 1.144, 14.594], [-11.23, -1.144, 14.594], [-6.166, -1.526, 12.066], [-3.083, -0.763, 12.066], [0.0, 0.0, 12.066], [-9.249, -2.288, 12.066], [-8.808, 7.628, 12.066], [-5.725, 8.391, 12.066], [-2.642, 9.154, 12.066], [-11.891, 6.865, 12.066], [-7.927, 4.577, 12.066], [-4.844, 5.34, 12.066], [-1.762, 6.102, 12.066], [-11.01, 3.814, 12.066], [-7.047, 1.526, 12.066], [-3.964, 2.288, 12.066], [-0.881, 3.051, 12.066], [-10.129, 0.763, 12.066], [-5.065, 0.381, 9.57], [-1.982, 1.144, 9.57], [-11.23, -1.144, 9.57], [-8.148, -0.381, 9.57], [-7.707, 9.535, 9.57], [-4.624, 10.298, 9.57], [-13.873, 8.009, 9.57], [-10.79, 8.772, 9.57], [-6.826, 6.484, 9.57], [-3.744, 7.247, 9.57], [-12.992, 4.958, 9.57], [-9.909, 5.721, 9.57], [-5.946, 3.433, 9.57], [-2.863, 4.196, 9.57], [-12.111, 1.907, 9.57], [-9.028, 2.67, 9.57], [-3.964, 2.288, 7.073], [-0.881, 3.051, 7.073], [-10.129, 0.763, 7.073], [-7.047, 1.526, 7.073], [-6.606, 11.442, 7.073], [-3.523, 12.205, 7.073], [-12.772, 9.917, 7.073], [-9.689, 10.679, 7.073], [-5.725, 8.391, 7.073], [-2.642, 9.154, 7.073], [-11.891, 6.865, 7.073], [-8.808, 7.628, 7.073], [-4.844, 5.34, 7.073], [-1.762, 6.102, 7.073], [-11.01, 3.814, 7.073], [-7.927, 4.577, 7.073]]}}], "notes_on_the_results": {"why_null": "Values of electron_barrier_eV and hole_barrier_eV that aren't known to be sound are left out.", "notes": ["in the first cell, the contact's top atoms have rearranged, by up to 0.70 Å over the learned potential's relaxation and DFT's, while the slab's underside was held flat, so the barriers and the step in the vacuum level include any change that this makes in the contact", "in the second cell, the contact's top atoms have rearranged, by up to 0.49 Å over the learned potential's relaxation and DFT's, while the slab's underside was held flat, so the barriers and the step in the vacuum level include any change that this makes in the contact"]}, "run_times": ["starting structure from the learned potential PET-MAD, 2 runs (109 to 125 atoms): 72 to 93 s each on 16 vCPUs (AMD EPYC).", "r²SCAN+rVV10 relaxation in our DFT code, 2 runs (109 to 125 atoms): 225 to 387 s each on 60 vCPUs (AMD EPYC, Intel Xeon).", "r²SCAN+rVV10 single point in our DFT code, 2 runs (109 to 125 atoms): 165 to 237 s each on 60 vCPUs (Intel Xeon).", "r²SCAN+rVV10 single points on the whole and its two parts in our DFT code, 2 runs (109 to 125 atoms): 200 to 670 s each on 60 vCPUs (Intel Xeon).", "single point in r²SCAN+rVV10, in our DFT code, 2 runs (64 to 80 atoms): 67 to 195 s each on 16 vCPUs (AMD EPYC, Intel Xeon)."]}